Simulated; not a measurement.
{"formula": "La3Au2N", "space_group": "Cmcm", "property": "Mössbauer parameters", "of": {"nucleus": "197Au"}, "method": {"name": "r²SCAN", "program": "dft", "known_error": "Those of linear gold(I) were 11 to 38% too small, and those of square-planar gold(III) up to 1.9 mm/s off, most of all where the measured one is near zero."}, "notes": ["Spin–orbit coupling is left out, which can move the gradients at and beside Au. In our tests it moved some heavy elements' by next to nothing, and Bi's in Bi₂Se₃ by over half.", "The line was fitted to shifts from −1.47 to +2.45 mm/s, so one outside that range may be further off."], "caution": "Some of these results are doubtful; see the notes after them.", "values": {"sites": {"Au1": {"isomer_shift_mm_per_s": null, "quadrupole_splitting_mm_per_s": 2.63, "Vzz_1e21_V_per_m2": 22.6, "asymmetry": 0.79, "Vzz_axis": "along a"}, "Au2": {"isomer_shift_mm_per_s": null, "quadrupole_splitting_mm_per_s": -1.46, "Vzz_1e21_V_per_m2": -13.0, "asymmetry": 0.59, "Vzz_axis": "along b (towards a neighbouring Au)"}}}, "structure": {"cell": {"a": 3.932, "b": 21.652, "c": 7.376}, "sites": [["La", "4c", 0, 0.2196, 0.25], ["La", "8f", 0, 0.4104, 0.5035], ["Au", "4c", 0, 0.8373, 0.25], ["Au", "4c", 0, 0.9965, 0.25], ["N", "4c", 0, 0.6561, 0.25]], "relaxed_in": "r²SCAN", "starting_structure": "a calculated one from the Alexandria database"}, "ground_state": {"method": "r²SCAN", "program": "dft", "energy_above_hull_meV_per_atom": 24, "magnetic_order": "none"}, "notes_on_the_results": {"notes": ["The parameters are for atoms at rest. Velocities are for the γ ray of 77.3 keV. The splitting has the sign of eQVzz, for the ground level's tabulated quadrupole moment Q of +547 mb (Stone, IAEA, INDC(NDS)-0833, 2021). A site's number counts its element's sites in the structure's order.", "At Au1 the isomer shift comes out as +7.47 mm/s.", "At Au2 the isomer shift comes out as +6.88 mm/s.", "At Au2, a coarser mesh of k-points changes the quadrupole splitting by 0.09 mm/s.", "By Löwdin's projections in the DFT code, Au1's d orbitals hold 9.59 electrons, and dxy + dx²−y² − (dxz + dyz)/2 − dz² is 0.00, with z along the axis of Vzz; Au2's d orbitals hold 9.64 electrons, and dxy + dx²−y² − (dxz + dyz)/2 − dz² is +0.01, with z along the axis of Vzz. These counts move charge from anions to cations, so they compare only between sites with like neighbours, and to about 0.03 electron. A positive imbalance makes Vzz more positive, but uneven p orbitals, which aren't counted, often outweigh it.", "The isomer shift is against a source in Pt, from the density at the nucleus by a straight line that is fitted to the measured shifts of 12 sites. It misses those by nearly a fifth of their range, so the shift isn't given as a value."]}, "run_times": {"this_property": ["r²SCAN single point with electric field gradients (12 atoms, 756 k-points): 90 s on 4 vCPUs (Intel Xeon).", "r²SCAN single point with electric field gradients on a coarser k-mesh as a check (12 atoms, 320 k-points): 45 s on 4 vCPUs (Intel Xeon).", "r²SCAN single point (12 atoms, 320 k-points): 16 s on 16 vCPUs (AMD EPYC).", "Together these used 13 vCPU-minutes."]}}